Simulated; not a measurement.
{"formula": "KTcCl5", "space_group": "P-1", "property": "orbital make-up of the electronic states", "method": {"name": "r²SCAN+rVV10, with Löwdin's projections of the states", "program": "our DFT code", "known_error": "In our tests on 61 crystals, our DFT code and VASP agreed within 0.05 eV on a centre and 1 point on a share nine times in ten, but another choice of orbitals often changes a share by 10 to 60% of itself, and typically moves a centre by 0.1 eV, or by 0.3 for an early metal's d and 0.7 for a metal's p."}, "notes": ["Our DFT code projects the states on free atoms' orbitals, made orthogonal by Löwdin's method, and our own script averages over energy, so counts and shares are approximate.", "A shell's centre is the mean energy of the middle 80% of its filled states, over all its element's atoms, and its marks are the means around their 10% and 90% points. Its count includes its share of the bonds, so a formally empty shell has one too.", "Energies are from the valence-band top, and states are counted down to −12 eV, or −17 for K 3p and Cl 3p. A shell may have gaps between its marks, so its centre is a mean and needn't be a level. Weight in a distant band can pull a mark far out, and the centre too.", "The shares of the highest filled and the lowest empty state are means over any states that are degenerate with them. Those within 0.3 eV can differ, since a flatter band nearby can outweigh that state.", "The rest of the states lies in shells that aren't named, such as most elements' outer s, or in no orbital, as between the atoms. Most metals' empty p shells aren't projected on, so their neighbours' counts and shares take in part of that weight.", "The remaining notes are on the crystal's structure and ground state.", "Without a U, the gap in r²SCAN+rVV10 of a compound with moments on an open d shell can be several times too narrow.", "r²SCAN+rVV10 can choose the wrong magnetic order, or give one to a crystal that really has none."], "structure": {"cell": {"a": 6.548, "b": 6.887, "c": 8.872, "alpha": 77.15, "beta": 69.12, "gamma": 72.16}, "sites": [["K", "2i", 0.1534, 0.5388, 0.7263], ["Tc", "1a", 0, 0, 0], ["Tc", "1f", 0.5, 0, 0.5], ["Cl", "2i", 0.1322, 0.0381, 0.7044], ["Cl", "2i", 0.2429, 0.176, 0.014], ["Cl", "2i", 0.2598, 0.6857, 0.0228], ["Cl", "2i", 0.3368, 0.3076, 0.3639], ["Cl", "2i", 0.3785, 0.8088, 0.3779]], "relaxed_in": "r²SCAN+rVV10", "starting_structure": "a calculated one from the Alexandria database"}, "values": {"filled_shells": {"K 3p": {"electrons_per_atom": 6.0, "centre_eV": -12.17, "lower_mark_eV": -12.2, "upper_mark_eV": -12.1}, "Tc 4d": {"electrons_per_atom": 5.1, "centre_eV": -3.07, "lower_mark_eV": -4.9, "upper_mark_eV": -0.4}, "Cl 3p": {"electrons_per_atom": 5.4, "centre_eV": -2.43, "lower_mark_eV": -4.6, "upper_mark_eV": -0.8}}, "shares_within_0.3_eV_of_the_valence_band_top_percent": {"Cl 3p": 58, "Tc 4d": 41, "the rest": 2}, "shares_within_0.3_eV_of_the_conduction_band_bottom_percent": {"Tc 4d": 71, "Cl 3p": 24, "the rest": 6}, "shares_of_the_highest_filled_state_percent": {"Cl 3p": 58, "Tc 4d": 41, "the rest": 1}, "shares_of_the_lowest_empty_state_percent": {"Tc 4d": 75, "Cl 3p": 18, "the rest": 7}}, "ground_state": {"method": "r²SCAN+rVV10", "program": "our DFT code", "energy_above_hull_meV_per_atom": 51, "magnetic_order": "antiferromagnetic"}, "notes_on_the_results": {"notes": ["The highest energy at which K 3p holds most of the states is −12.11 eV, and the next band begins 5.85 eV above that.", "The remaining notes are on the crystal's structure and ground state.", "The crystal's relaxation began in space group C2/c with 14 atoms in the primitive cell, and didn't keep that symmetry."]}, "run_times": {"this_property": ["Our DFT code, r²SCAN+rVV10 single point with density of states (28 atoms, 36 k-points, 336-point k-mesh for the density of states, spin-polarised): 12 min on 16 vCPUs (Intel Xeon)."]}}